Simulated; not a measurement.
{"material": "amorphous Ge₂₂Sb₂₀Te₄₈Se₁₀", "family": "selector and phase-change alloys", "design": {"base": "Te", "second": "Sb", "second_percent": 20, "third": "Ge", "third_percent": 22, "fourth": "Se", "fourth_percent": 10}, "nominal_atomic_percent": {"Ge": 22.0, "Sb": 20.0, "Se": 10.0, "Te": 48.0}, "method": "One cell of this glass, which learned potentials quenched from the melt and DFT then relaxed. One cell's values scatter about the glass's. The melts were cooled under a load, which was chosen to bring six trial glasses near their measured densities. So fast a quench leaves more disorder than a real glass has, and the composition may really crystallise or unmix. VASP then calculated the cells in r²SCAN+rVV10 at one k-point, without spin. A cell counts as relaxed if no force is over 0.15 eV/Å. A learned potential proposes how the ions follow a strain or a field, and directions in which it slides are pinned. That can leave one cell's modulus a fifth too high. The moduli are Voigt's averages, an upper bound. Neighbours are counted within 0.4 Å of the sum of their covalent radii but not across four-membered rings, and their means are over the atoms. The mean bond length averages each kind of bond's median. The formation energy is from the elements' crystals and molecules, whose runs had their own cutoff and k-meshes, with no correction. The electrons' responses are plain r²SCAN's. The spectrum is of independent electrons on a finer mesh, with the empty bands raised by HSE06's shift. Tauc's line is fitted where α is 100,000 to 400,000 per cm. The index is at 1550 nm, from that spectrum alone. The index leaves out the defects' absorption, below the Tauc gap or under 0.25 eV in r²SCAN. A nearly gapless cell's index can be a fifth from the others'.", "check_against_measurements": {"summary": "Against measurements on chalcogenide films and glasses, this method's mean error, and its root-mean-square error in a change, were: density 3% low and 4% (32 cases, and 1 with no value); Young's modulus 14% low and 20% (32 cases); index 7% high and 11% (18 cases); dielectric constant κ 4% high and 24% (8 cases, and 2 with no value); Tauc gap 22% low and 29% (27 cases). Over amorphous materials of all sorts, they were 1% high and 2% for 50 bond lengths, and 1% high and 13% for 53 coordination numbers. Between like materials the Tauc gap did no better than predicting no change. There were too few cases to judge dielectric constant κ. No formation energy or thermal conductivity was compared.", "properties": {"density": {"bar": "met", "least_change_taken_as_resolved": "10%"}, "Young's modulus": {"bar": "missed, with an error in a change of 20%, against a bar of 13% and 44% for predicting no change", "least_change_taken_as_resolved": "22%"}, "refractive index": {"bar": "missed, with an error in a change of 11%, against a bar of 3.5% and 22% for predicting no change", "least_change_taken_as_resolved": "13%"}, "mean bond length": {"bar": "missed, with an error in a change of 2.7% among films, against a bar of 2% and 22% for predicting no change", "least_change_taken_as_resolved": "4%"}, "mean coordination number": {"bar": "missed, with an error in a change of 13% (15% among films), against a bar of 10% and 69% for predicting no change", "least_change_taken_as_resolved": "17%"}}, "failed": {"Tauc gap, between like materials": "an error in a change of 29%, against a bar of 9% and 24% for predicting no change"}}, "atoms_in_the_cell": {"Ge": 22, "Sb": 20, "Se": 10, "Te": 48}, "density_g_per_cm3": 5.5, "youngs_modulus_gpa": 22.202, "mean_coordination": 2.7, "mean_bond_length_angstrom": 2.74, "formation_energy_ev_per_atom": -0.019, "refractive_index": 4.424, "tauc_gap_ev": 0.705, "bulk_modulus_gpa": 17.928, "shear_modulus_gpa": 8.581, "hse06_gap_between_levels_at_gamma_ev": 0.826, "failures": ["It gave no response to a field. The electrons didn't reach self-consistency."], "structure_from_the_learned_potential": {"cubic_cell_side_angstrom": 14.827, "positions_angstrom": {"Ge": [[12.838, 7.638, 13.635], [11.527, 5.71, 3.589], [10.66, 1.482, 5.794], [5.283, 10.287, 6.095], [7.604, 3.039, 13.787], [12.757, 5.53, 9.849], [3.154, 4.896, 9.027], [14.212, 5.36, 6.273], [7.733, 14.195, 13.621], [1.259, 13.639, 7.932], [2.136, 8.52, 13.623], [10.063, 13.61, 3.564], [5.537, 2.453, 8.185], [9.026, 10.141, 8.409], [11.537, 2.137, 14.167], [8.638, 11.578, 1.091], [14.07, 2.589, 3.591], [2.546, 2.837, 1.826], [10.814, 8.705, 1.832], [11.613, 4.275, 8.096], [1.255, 7.603, 9.068], [1.762, 9.801, 5.57]], "Sb": [[5.93, 5.676, 6.541], [0.222, 0.336, 14.635], [5.888, 10.602, 13.347], [1.085, 12.968, 3.191], [8.246, 6.234, 0.853], [14.664, 12.018, 10.893], [5.172, 11.248, 9.622], [3.886, 10.06, 2.345], [14.642, 9.127, 2.128], [11.029, 1.48, 9.718], [11.948, 12.995, 8.133], [3.468, 0.426, 10.385], [7.213, 0.508, 1.957], [4.274, 4.209, 12.982], [0.634, 5.403, 12.12], [3.435, 1.179, 4.981], [10.192, 0.368, 1.382], [12.206, 8.125, 9.502], [9.167, 10.369, 11.161], [8.81, 8.389, 5.082]], "Se": [[9.543, 3.471, 8.932], [0.313, 5.191, 9.374], [7.139, 12.738, 11.783], [12.112, 8.239, 3.847], [2.526, 3.45, 4.141], [2.435, 8.308, 3.623], [12.956, 0.449, 13.091], [3.627, 13.542, 8.353], [11.694, 5.864, 6.361], [9.744, 11.244, 3.161]], "Te": [[14.3, 11.014, 4.451], [8.337, 9.446, 14.506], [5.49, 1.548, 13.705], [11.822, 12.216, 10.918], [1.845, 2.822, 12.391], [6.55, 8.986, 11.05], [7.98, 14.739, 4.634], [12.52, 4.597, 12.237], [1.611, 11.097, 0.842], [3.1, 10.99, 11.696], [9.463, 14.353, 8.442], [10.331, 7.785, 11.567], [4.035, 9.138, 8.083], [3.775, 12.071, 4.937], [12.622, 10.077, 0.262], [3.377, 13.52, 12.753], [3.91, 4.839, 0.897], [14.442, 8.703, 11.154], [8.602, 5.811, 4.072], [3.238, 6.878, 11.667], [8.35, 3.453, 1.418], [14.812, 2.961, 0.946], [4.528, 8.248, 0.085], [10.169, 12.959, 14.358], [11.115, 6.122, 0.67], [3.352, 0.362, 2.006], [0.175, 11.28, 8.174], [14.372, 5.312, 3.569], [7.231, 11.698, 7.182], [0.772, 0.081, 5.65], [0.204, 0.011, 9.998], [0.439, 6.783, 0.11], [3.117, 6.055, 6.569], [8.539, 7.652, 7.829], [6.447, 2.938, 5.8], [5.984, 4.784, 9.332], [7.489, 5.46, 12.901], [6.286, 12.68, 1.204], [12.037, 14.062, 5.152], [13.611, 13.928, 1.859], [9.405, 1.532, 12.522], [11.086, 10.643, 6.896], [6.026, 8.463, 4.384], [11.354, 2.654, 3.37], [12.928, 2.133, 7.41], [2.917, 2.351, 7.88], [14.609, 7.999, 6.782], [6.339, 0.567, 9.752]]}}, "structure_relaxed_by_dft": {"cubic_cell_side_angstrom": 14.896, "positions_angstrom": {"Ge": [[13.025, 7.846, 13.604], [11.603, 5.845, 3.466], [10.618, 1.41, 5.902], [5.445, 10.505, 6.009], [7.662, 3.007, 13.784], [12.855, 5.524, 9.97], [3.298, 5.369, 7.943], [14.177, 5.217, 6.194], [7.697, 14.242, 13.746], [1.193, 13.615, 8.049], [2.195, 8.655, 13.741], [10.071, 13.598, 3.602], [5.348, 2.54, 8.365], [8.982, 10.29, 8.419], [11.633, 2.241, 13.935], [8.63, 11.615, 1.098], [14.003, 2.44, 3.568], [2.444, 2.903, 1.989], [10.847, 8.879, 1.716], [11.629, 4.401, 8.141], [1.664, 7.082, 9.001], [1.887, 9.846, 5.568]], "Sb": [[6.782, 5.315, 6.562], [0.166, 0.328, 14.749], [6.006, 10.656, 13.457], [1.024, 13.034, 3.288], [8.01, 6.143, 0.936], [14.682, 11.982, 11.083], [5.265, 11.286, 9.663], [3.811, 10.183, 2.258], [14.65, 9.265, 2.14], [11.083, 1.528, 9.778], [12.058, 12.958, 8.215], [3.344, 0.424, 10.503], [7.323, 0.568, 1.985], [4.3, 4.228, 13.27], [0.683, 5.37, 12.309], [3.266, 1.118, 5.128], [10.38, 0.324, 1.467], [12.609, 8.194, 9.544], [9.22, 10.409, 11.156], [8.87, 8.381, 5.148]], "Se": [[9.565, 3.517, 8.952], [0.321, 4.955, 9.617], [7.083, 12.786, 11.901], [12.291, 8.322, 3.664], [2.292, 3.386, 4.341], [2.338, 8.404, 3.491], [13.034, 0.404, 13.107], [3.571, 13.67, 8.419], [11.75, 6.009, 6.412], [9.803, 11.245, 3.156]], "Te": [[14.418, 11.059, 4.645], [8.402, 9.42, 14.634], [5.49, 1.563, 13.879], [11.856, 12.261, 11.025], [1.904, 2.793, 12.646], [6.596, 9.015, 11.116], [7.948, 14.689, 4.633], [12.477, 4.523, 12.362], [1.555, 11.301, 0.817], [3.157, 11.047, 11.615], [9.571, 14.357, 8.555], [10.423, 7.829, 11.292], [4.246, 9.208, 7.981], [3.704, 12.167, 4.964], [12.671, 10.196, 0.129], [3.303, 13.564, 12.755], [3.831, 4.944, 1.119], [14.606, 8.789, 11.485], [8.511, 5.716, 4.266], [3.206, 6.808, 11.924], [8.666, 3.371, 1.283], [14.812, 2.983, 0.959], [4.569, 8.297, 0.151], [10.159, 13.046, 14.436], [10.836, 6.332, 0.617], [3.244, 0.426, 2.139], [0.194, 11.209, 8.368], [14.313, 5.237, 3.491], [7.372, 11.949, 7.066], [0.622, 0.014, 5.778], [0.098, 14.841, 10.08], [0.437, 7.002, 0.198], [4.307, 6.291, 5.696], [8.344, 7.809, 7.873], [6.472, 2.564, 6.001], [5.422, 4.902, 9.532], [7.445, 5.48, 13.004], [6.29, 12.73, 1.258], [12.027, 14.034, 5.243], [13.575, 14.179, 2.0], [9.392, 1.464, 12.486], [11.193, 10.515, 7.094], [6.293, 8.996, 4.063], [11.295, 2.651, 3.509], [12.887, 2.194, 7.468], [2.735, 2.662, 7.857], [0.249, 7.678, 6.762], [6.214, 0.664, 9.907]]}}, "run_times": ["melt and quench on a learned NEP in LAMMPS, and an anneal on PET-MAD-S 1.6, 6 runs (100 atoms): 1,093 to 1,481 s each on 4 vCPUs (AMD EPYC).", "r²SCAN+rVV10 relaxation in VASP, 6 runs (100 atoms): 338 to 1,793 s each on 16 vCPUs (AMD EPYC, Intel Xeon).", "r²SCAN response to a field in VASP, 3 runs (100 atoms): 1,926 to 4,438 s each on 16 vCPUs (AMD EPYC, Intel Xeon).", "r²SCAN+rVV10 force constants in VASP, 3 runs (100 atoms): 578 to 994 s each on 16 vCPUs (AMD EPYC, Intel Xeon).", "r²SCAN+rVV10 elastic constants in VASP, 6 runs (100 atoms): 1,130 to 1,704 s each on 16 vCPUs (AMD EPYC, Intel Xeon).", "HSE06 levels in VASP, 4 runs (100 atoms): 217 to 339 s each on 16 vCPUs (AMD EPYC, Intel Xeon).", "r²SCAN optical spectrum in VASP, 4 runs (100 atoms): 605 to 913 s each on 16 vCPUs (AMD EPYC, Intel Xeon).", "r²SCAN response to a field in VASP, with no result: 8,689 s on 16 vCPUs (Intel Xeon)."]}